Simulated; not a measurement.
{"formula": "C8H8OS", "space_group": "P2_1/c", "property": "spin–orbit splittings at the band edges", "method": {"name": "r²SCAN with spin–orbit coupling", "program": "dft", "known_error": "In our tests on 11 semiconductors with no atom heavier than tellurium, r²SCAN's split-off energies were typically 5% under the measured ones (in Carrier and Wei, arXiv:cond-mat/0403409), while its gaps are usually too narrow, and its spin splittings have had only one test against measurement (Sakano et al., arXiv:1205.3005)."}, "notes": ["The bands, and so the gap, were made self-consistent with spin–orbit coupling, with no atom moved.", "The crystal has an inversion, which with time reversal keeps every level twofold, so no band's spins are split.", "Coordinates of k are in the reciprocal axes of the conventional cell.", "The remaining notes are on the crystal's structure and ground state.", "In a crystal of molecules, the gap in r²SCAN+rVV10 was typically 35 to 45% narrower than by G₀W₀ in our tests."], "structure": {"cell": {"a": 7.846, "b": 8.108, "c": 11.632, "beta": 110.73}, "sites": [["C", "4e", 0.0906, 0.1022, 0.4021], ["C", "4e", 0.2103, 0.0552, 0.9744], ["C", "4e", 0.2383, 0.0989, 0.8679], ["C", "4e", 0.2447, 0.5949, 0.5392], ["C", "4e", 0.3161, 0.7394, 0.5142], ["C", "4e", 0.3216, 0.0011, 0.7954], ["C", "4e", 0.381, 0.732, 0.9178], ["C", "4e", 0.3869, 0.6642, 0.3266], ["H", "4e", -0.0338, 0.1617, 0.4024], ["H", "4e", 0.0569, 0.5217, 0.8643], ["H", "4e", 0.1547, 0.1495, 0.0171], ["H", "4e", 0.1892, 0.0941, 0.4957], ["H", "4e", 0.2106, 0.5937, 0.6221], ["H", "4e", 0.3293, 0.6583, 0.077], ["H", "4e", 0.44, 0.6109, 0.9162], ["H", "4e", 0.4548, 0.7124, 0.2671], ["O", "4e", 0.3369, 0.0685, 0.7027], ["S", "4e", 0.1837, 0.2066, 0.3011]], "relaxed_in": "r²SCAN+rVV10", "starting_structure": "a measured one from the Crystallography Open Database"}, "values": {"r²SCAN_gap_without_the_coupling_eV": 2.17, "r²SCAN_gap_with_the_coupling_eV": 2.16, "valence_top_at": "near k = (0.21, 0, −0.17)", "conduction_bottom_at": "near k = (0.17, 0, −0.5)", "valence_spin_splitting_meV": 0, "valence_spin_splitting_coefficient_α_eV_Å": 0, "conduction_spin_splitting_meV": 0, "conduction_spin_splitting_coefficient_α_eV_Å": 0}, "ground_state": {"method": "r²SCAN+rVV10", "program": "dft", "energy_above_hull_meV_per_atom": 213, "magnetic_order": "none"}, "notes_on_the_results": {"notes": ["Without the coupling, neither edge is a threefold level that lies clear of the other bands, so no split-off energy is given.", "The remaining notes are on the crystal's structure and ground state.", "Its volume ends 5% smaller than in the measured structure from which it began. The calculation leaves out thermal and zero-point expansion."]}, "run_times": {"this_property": ["r²SCAN single point, 2 runs (72 atoms): 12 s (18 k-points) and 14 s (60 k-points) on 16 vCPUs.", "r²SCAN single point with band energies, 3 runs (72 atoms, 18 k-points): from 15 s (bands at 62 k-points) to 24 s (bands at 48 k-points) on 16 vCPUs, summing to 55 s.", "r²SCAN+SOC single point with band energies (72 atoms, 18 k-points, with a search for the band edges over many further k-points): 51 s on 16 vCPUs (Intel Xeon).", "Together these used 35 vCPU-minutes."]}}